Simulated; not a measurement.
{"formula": "C5H16ClN2O4PPd", "space_group": "P-1", "property": "refractive index and optical absorption", "method": {"name": "r²SCAN+rVV10 by independent particles, moved to HSE06's gap, without excitons, local fields, phonons or spin–orbit coupling", "program": "dft", "known_error": "In our tests on three crystals of molecules or rare-gas atoms the refractive index was 6 to 9% too high, partly because their relaxed cells are denser than the measured ones."}, "notes": ["If this gap lies between the filled and the empty d levels of Pd, excitations within that shell can absorb light far below it.", "The onsets rest on HSE06's gap, which is too narrow in such crystals, and leave out excitons, which lower a real edge and so take back much of that error, or reverse it. In our two tests, that gap lay 0.3 and 0.4 eV above the measured edge of absorption.", "The remaining notes are on the crystal's structure and ground state.", "In a crystal of molecules, the gap in r²SCAN+rVV10 was typically 35 to 45% narrower than by G₀W₀ in our tests."], "caution": "Some of these results are doubtful; see the notes after them.", "values": {"refractive_index_at_long_wavelengths": 1.65, "electronic_permittivity": 2.73, "refractive_index_at_589_nm": 1.67, "refractive_index_at_589_nm_by_polarisation": {"nearly perpendicular to the bc plane": 1.62, "at 41° from b": 1.67, "at 49° from c": 1.72}, "birefringence_at_long_wavelengths": 0.087, "birefringence_at_589_nm": 0.098, "abbe_number": 44, "onset_of_direct_absorption_at_1_per_μm_eV": 4.91, "onset_above_band_gap_eV": 0.9, "onset_of_direct_absorption_at_10_per_μm_eV": 5.98, "direct_absorption_at_589_nm_per_μm": 0, "efficiency_of_an_ideal_solar_cell_0.5_μm_thick_by_direct_absorption_percent": 0.0}, "structure": {"cell": {"a": 7.105, "b": 7.825, "c": 10.283, "alpha": 98.18, "beta": 99.26, "gamma": 94.74}, "sites": [["N", "2i", 0.1832, 0.2521, 0.171], ["N", "2i", 0.2633, 0.1542, 0.9216], ["H", "2i", 0.0111, 0.3955, 0.3696], ["H", "2i", 0.0362, 0.2512, 0.1551], ["H", "2i", 0.0435, 0.3154, 0.9259], ["H", "2i", 0.1309, 0.9719, 0.5926], ["H", "2i", 0.2053, 0.4047, 0.5034], ["H", "2i", 0.1944, 0.0919, 0.8299], ["H", "2i", 0.2071, 0.5142, 0.1331], ["H", "2i", 0.2265, 0.5345, 0.3783], ["H", "2i", 0.2616, 0.4174, 0.8955], ["H", "2i", 0.4067, 0.1673, 0.918], ["H", "2i", 0.4163, 0.4072, 0.1293], ["H", "2i", 0.3926, 0.1829, 0.6285], ["H", "2i", 0.4162, 0.7884, 0.2753], ["H", "2i", 0.4677, 0.8131, 0.7125], ["H", "2i", 0.4736, 0.5868, 0.6627], ["H", "2i", 0.4831, 0.7305, 0.5454], ["Pd", "2i", 0.2268, 0.0201, 0.0693], ["C", "2i", 0.1673, 0.4085, 0.3966], ["C", "2i", 0.1994, 0.3286, 0.9537], ["C", "2i", 0.2522, 0.2624, 0.3183], ["C", "2i", 0.2606, 0.3907, 0.1021], ["C", "2i", 0.4708, 0.2837, 0.3507], ["P", "2i", 0.1611, 0.0479, 0.3517], ["O", "2i", 0.0632, 0.9501, 0.671], ["O", "2i", 0.2083, 0.9138, 0.2405], ["O", "2i", 0.2404, 0.0214, 0.4909], ["O", "2i", 0.4648, 0.2636, 0.7042], ["Cl", "2i", 0.2759, 0.7611, 0.9466]], "relaxed_in": "r²SCAN+rVV10", "starting_structure": "a measured one from the Crystallography Open Database"}, "ground_state": {"method": "r²SCAN+rVV10", "program": "dft", "energy_above_hull_meV_per_atom": 131, "magnetic_order": "none"}, "notes_on_the_results": {"notes": ["Every transition is moved up by 1.50 eV, which makes the least direct gap 4.02 eV, as in HSE06. That is also its band gap.", "The transition across r²SCAN+rVV10's least direct gap, at Γ, is weak: its Kane energy 2|p|²/m is 0.02 eV, as a mean over polarisations. The first transition at that point whose mean Kane energy is 1 eV or more lies 2.31 eV higher.", "Direct absorption that is under 1 per μm, but can still matter in a thick piece, begins at the least direct gap of 4.02 eV.", "Some polarisation reaches 1 per μm at 4.03 eV, but from 4.31 to 4.76 eV none does, and only at 6.58 eV do they all. The first polarisation lies at 28° from b and the last nearly perpendicular to the bc plane, 86° apart. In between, the strongest absorption falls back to 0.00 per μm, at 4.47 eV.", "Up to 11 eV, the mean ε₂, smoothed by 0.1 eV, has peaks of 0.32 at 5.1 eV, 2.2 at 6.4 eV, 2.6 at 7.0 eV and 1.1 at 7.9 eV.", "A weaker band lies below the main absorption, and the onset at 1 per μm may be either's."]}, "run_times": {"this_property": ["HSE06 single point with band energies (60 atoms, 18 k-points, bands at 6 k-points): 19 s on 32 vCPUs (AMD EPYC).", "r²SCAN+rVV10 single point with independent-particle optics (60 atoms, 36 k-points, 18-point k-mesh for the optics, 249 bands, k·p interpolation between the k-points): 31 s on 16 vCPUs (AMD EPYC).", "r²SCAN+rVV10 single point with independent-particle optics (60 atoms, 36 k-points, 1 k-point for the optics, 93 empty bands): 27 s on 16 vCPUs (AMD EPYC).", "Together these used 26 vCPU-minutes."]}}